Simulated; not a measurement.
{"reaction": "Ti(vinyl)Cl3 → TiHCl3 + C2H2", "what": "β-Hydride elimination from vinyl in trichloro(vinyl)titanium, in the gas", "ligands": {"vinyl": "vinyl"}, "about": "Each species is calculated as one uncharged molecule in vacuum, in its lowest form found, whatever its form in a real solid, liquid or vapour. Molecules are chosen to fill series, and some have never been made.", "series": ["β-Hydride elimination from vinyl in M(vinyl)Cl3, in the gas", "β-Hydride elimination from X in TiCl3X, in the gas", "β-Hydride elimination from vinyl in Ti(vinyl)Z3, in the gas"], "method": {"program": "The DFT code, in Gaussian basis sets, with all electrons and scalar relativity (X2C).", "structures": "Shapes, conformers and spins were searched with the learned potential OrbMol-v2. The lowest few of each spin were then relaxed in PBE0-D3(BJ), which also gave the harmonic vibrations. That used x2c-TZVPPall on C and H, and the energies' basis on other atoms.", "energies": "Single points on those structures, each with a search for lower electronic states, in x2c-TZVPPall (quadruple zeta from K on) with added diffuse functions, and with no counterpoise correction. Open shells are unrestricted, and so is a singlet where that lowers it. Each species has the spin that is lowest in ωB97M-V, which is the main method. ωB97M(2) is a double hybrid.", "CCSD(T)": "On restricted Hartree–Fock orbitals, in x2c-TZVPPall, plus MP2's change on going to x2c-QZVPPall with added diffuse functions. Hf to Hg instead have cc-pwCVTZ-PP and cc-pwCVQZ-PP, with core potentials. The valence is correlated, with any shells just under it, and the rest is frozen. It isn't extrapolated to a complete basis.", "thermal_terms": "An ideal gas at 1 bar, of rigid rotors with PBE0-D3(BJ)'s unscaled harmonic vibrations. The entropy of modes under about 100 cm⁻¹ is damped by Grimme's formula. Only one conformer counts, so entropies and free energies of floppy molecules are rough. All the methods share these terms, and the spin–orbit shift.", "charges_and_bond_orders": "Intrinsic charges and spin populations come from the DFT code's own form of intrinsic atomic orbitals, and bond orders are Wiberg–Mayer indices in similar orbitals.", "spin_orbit_coupling": "Only degenerate radicals' first-order lowering is counted, from their PBE0 orbitals, or for a free atom from the DFT code's built-in PBE atom."}, "check_against_measurements": "This kind of step is unchecked, as the check had no such case. On 16 measured enthalpies of reductive elimination (of H2, CH4, SiH4 or a halogen, mostly from groups 13 and 14), ωB97M-V is off by a mean of 11 kJ/mol (3.7%), and passes the marks that were set beforehand.", "check_of_the_search": "Of 139 random reactions that were searched again, with 2.5 times the effort and other random starts, 0 of 263 species and 2 of 32 saddles came out over 4 kJ/mol lower. The largest fall in a barrier was 41 kJ/mol (13%). The reaction enthalpies moved by a mean of 0.1 kJ/mol (0.04%). That leaves out 1 whose repeat hadn't ended.", "products_less_reactants": {"enthalpy_at_298_K_kJ_per_mol": {"ωB97M-V": 186.4, "PBE0-D3(BJ)": 214.0, "r²SCAN-D4": 210.8, "ωB97M(2)": 189.2, "CCSD(T)": 188.1}, "agreement": "The 5 values agree on its sign. They span 28 kJ/mol, or 15% of ωB97M-V's.", "its_parts_kJ_per_mol": {"ωB97M-V electronic energy": 204.3, "spin–orbit shift": 0.0, "PBE0-D3(BJ) zero-point energy": -19.9, "heating to 298 K": 2.0}, "PBE0-D3(BJ)_entropy_at_298_K_J_per_mol_K": 134, "ωB97M-V_Gibbs_energy_at_1_bar_kJ_per_mol": {"298 K": 147, "500 K": 118, "700 K": 89}, "D3(BJ)_dispersion's_part_of_PBE0's_value_kJ_per_mol": 10.9}, "barrier": {"path": "One step, in the reactant's spin, in which a hydrogen moves from the ligand's β carbon to the centre, through a four-membered ring. No other mechanism was searched, and one may be faster.", "search": "It's the lowest found in 16 tries with the learned potential OrbMol-v2, refined in ωB97M-V. It was followed downhill to both sides in ωB97M-V too. ", "check_against_measurements": "This reaction counts as unchecked, as the check had too few cases like it. A check on 9 measured activation energies (of β-hydride elimination from alkyls of B, Al and Ga, and of the decay of SiH4, Si2H6 and GeH4) missed its marks, as only 5 gave a saddle in PBE0. With ωB97M-V added for such saddles, 9 of the same cases give one, and ωB97M-V is off by a mean of 10 kJ/mol (6.3%), and most on Si2H6, whose saddle lies under its products. Its changes between like molecules are 83% off, and too few are clear for a verdict.", "notes": ["PBE0-D3(BJ) gave no saddle here that could be followed down to both sides, so for this barrier the structures and vibrations of the saddle and the reactants are ωB97M-V's.", "In enthalpy the saddle lies below the separate products, so parting those takes more than this barrier."], "from_the_separate_reactants_to_the_saddle_without_tunnelling": {"enthalpy_at_298_K_kJ_per_mol": {"ωB97M-V": 175.1, "PBE0-D3(BJ)": 190.6, "r²SCAN-D4": 189.3, "ωB97M(2)": 177.0, "CCSD(T)": 177.0}, "agreement": "The 5 values agree on its sign. They span 16 kJ/mol, or 9% of ωB97M-V's.", "its_parts_kJ_per_mol": {"ωB97M-V electronic energy": 190.4, "spin–orbit shift": 0.0, "ωB97M-V zero-point energy": -14.4, "heating to 298 K": -0.9}, "ωB97M-V_entropy_at_298_K_J_per_mol_K": -9, "ωB97M-V_Gibbs_energy_at_1_bar_kJ_per_mol": {"298 K": 178, "500 K": 179, "700 K": 179}, "D3(BJ)_dispersion's_part_of_PBE0's_value_kJ_per_mol": -1.6}, "saddle_in_ωB97M-V_with_PBE0's_charges_and_orders": {"imaginary_wavenumber_cm⁻¹": 110, "breaking": [{"bond": "C–H", "length_Å": 2.014, "order": 0.12}, {"bond": "Ti–C", "length_Å": 2.427, "order": 0.26}], "forming": [{"bond": "Ti–H", "length_Å": 1.655, "order": 0.73}], "moving_hydrogen's_intrinsic_charge_e": -0.18, "centre's_intrinsic_charge_e": 1.16, "atoms_Å": "Ti 0.000 0.000 0.000; C 1.109 -2.295 0.236; C 0.075 -2.395 -0.383; H 2.032 -2.408 0.752; H 1.421 -0.376 0.761; H -0.804 -2.633 -0.937; Cl -0.038 0.140 -2.203; Cl -1.911 -0.436 1.016; Cl 0.526 2.021 0.667"}}, "rates": {"method": "Transition-state theory for this one path, with no tunnelling or recrossing. It's capped where the step or its reverse would outrun the collisions of hard spheres 5 Å across. It's the forward rate alone, in the high-pressure limit, so a small molecule at a reactor's pressure can be far slower, and a surface far faster. The rates aren't checked against measurements, and an error of 10 kJ/mol changes one 8-fold at 300 °C. The methods share their entropies, whose error can be tenfold too, and isn't in the spread.", "200 °C": {"log10_of_the_rate_per_s": {"ωB97M-V": -6.7, "PBE0-D3(BJ)": -8.4, "r²SCAN-D4": -8.3, "ωB97M(2)": -6.9, "CCSD(T)": -6.9}, "spread_across_methods_in_powers_of_ten": 1.7, "in_ωB97M-V": {"set_by": "the saddle", "ΔH_kJ_per_mol": 176, "log10_of_the_prefactor_of_exp(−ΔH/RT)_per_s": 12.7}}, "300 °C": {"log10_of_the_rate_per_s": {"ωB97M-V": -3.2, "PBE0-D3(BJ)": -4.6, "r²SCAN-D4": -4.5, "ωB97M(2)": -3.4, "CCSD(T)": -3.4}, "spread_across_methods_in_powers_of_ten": 1.4, "in_ωB97M-V": {"set_by": "the saddle", "ΔH_kJ_per_mol": 176, "log10_of_the_prefactor_of_exp(−ΔH/RT)_per_s": 12.8}}, "400 °C": {"log10_of_the_rate_per_s": {"ωB97M-V": -0.7, "PBE0-D3(BJ)": -1.9, "r²SCAN-D4": -1.8, "ωB97M(2)": -0.9, "CCSD(T)": -0.9}, "spread_across_methods_in_powers_of_ten": 1.2, "in_ωB97M-V": {"set_by": "the saddle", "ΔH_kJ_per_mol": 176, "log10_of_the_prefactor_of_exp(−ΔH/RT)_per_s": 12.9}}}, "species": [{"species": "Ti(vinyl)Cl3", "name": "trichloro(vinyl)titanium", "formula": "C2H3Cl3Ti", "spin": "singlet", "starts_relaxed": {"by the learned potential": 24, "by DFT, until clearly higher": 2}, "in_PBE0-D3(BJ)": {"bonds_to_the_centre": [{"ligand": "vinyl", "count": 1, "distances_Å": {"Ti–C": 2.012}, "bond_order": 0.93, "relaxed_force_constant_N_per_m": 231, "ligand's_intrinsic_charge_e": -0.22}, {"ligand": "Cl", "count": 3, "distances_Å": {"Ti–Cl": 2.176}, "bond_order": 1.03, "relaxed_force_constant_N_per_m": 254, "ligand's_intrinsic_charge_e": -0.33}], "angles_degrees": {"C–Ti–Cl": [105, 108], "Cl–Ti–Cl": [112, 113]}, "centre's_charge_e": {"intrinsic": 1.23, "Bader": 2.02}, "dipole_moment_D": 2.09, "highest_filled_level_eV": -8.62, "orbital_gap_eV": 5.34, "zero_point_energy_kJ_per_mol": 119.1, "entropy_at_298_K_J_per_mol_K": 402, "strongest_harmonic_infrared_bands_[cm⁻¹,km/mol]": [[393, 20], [510, 308], [564, 103], [1013, 33], [1428, 24]], "atoms_Å": "Ti 0.000 0.000 0.000; C 2.042 -2.001 0.805; C 0.886 -1.797 0.174; H 2.488 -2.991 0.875; H 2.594 -1.197 1.278; H 0.368 -2.641 -0.286; Cl -0.152 0.331 -2.145; Cl -1.948 -0.252 0.936; Cl 1.260 1.465 1.012"}}, {"species": "TiHCl3", "name": "trichlorohydridotitanium", "formula": "HCl3Ti", "spin": "singlet", "starts_relaxed": {"by the learned potential": 16, "by DFT, until clearly higher": 3}, "in_PBE0-D3(BJ)": {"bonds_to_the_centre": [{"ligand": "H", "count": 1, "distances_Å": {"Ti–H": 1.659}, "bond_order": 0.88, "relaxed_force_constant_N_per_m": 193, "ligand's_intrinsic_charge_e": -0.21}, {"ligand": "Cl", "count": 3, "distances_Å": {"Ti–Cl": 2.163}, "bond_order": 1.07, "relaxed_force_constant_N_per_m": 265, "ligand's_intrinsic_charge_e": -0.32}], "angles_degrees": {"Cl–Ti–Cl": [115, 116], "Cl–Ti–H": [103]}, "centre's_charge_e": {"intrinsic": 1.16, "Bader": 1.99}, "dipole_moment_D": 0.17, "highest_filled_level_eV": -9.65, "orbital_gap_eV": 6.21, "zero_point_energy_kJ_per_mol": 27.7, "entropy_at_298_K_J_per_mol_K": 336, "strongest_harmonic_infrared_bands_[cm⁻¹,km/mol]": [[114, 4], [404, 9], [452, 59], [573, 292], [1842, 123]], "atoms_Å": "Ti 0.000 0.000 0.000; H 0.394 -1.609 0.091; Cl 0.156 0.405 -2.119; Cl 1.512 0.925 1.239; Cl -2.007 0.037 0.805"}}, {"species": "C2H2", "name": "acetylene", "formula": "C2H2", "smiles": "C#C", "spin": "singlet"}], "run_times": ["search over shapes, conformers and spins, with the learned potential OrbMol-v2, 3 runs (4 to 9 atoms): 14 to 39 s each on 4 vCPUs (AMD EPYC).", "PBE0-D3(BJ) relaxations and vibrations, in the DFT code, 3 runs (4 to 9 atoms): 8 to 396 s each on 4 vCPUs (AMD EPYC).", "single points in four functionals, with PBE0's charges and bond orders, in the DFT code, 5 runs (4 to 9 atoms): 18 to 186 s each on 4 vCPUs (AMD EPYC).", "CCSD(T) in a triple-zeta basis, and MP2 in a quadruple-zeta one, in the DFT code, 3 runs (9 atoms): 61 to 87 s each on 16 vCPUs (AMD EPYC).", "CCSD(T) in a triple-zeta basis, and MP2 in a quadruple-zeta one, in the DFT code (5 atoms): 16 s on 8 vCPUs (AMD EPYC).", "CCSD(T) in a triple-zeta basis, and MP2 in a quadruple-zeta one, in the DFT code (4 atoms): 8 s on 4 vCPUs (AMD EPYC).", "search for the saddle point, with the learned potential OrbMol-v2 (9 atoms): 149 s on 4 vCPUs (AMD EPYC).", "PBE0-D3(BJ) saddle search and vibrations, in the DFT code (9 atoms): 229 s on 4 vCPUs (AMD EPYC).", "ωB97M-V saddle search, relaxations and vibrations, in the DFT code (9 atoms): 1,004 s on 8 vCPUs (AMD EPYC)."]}